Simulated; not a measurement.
{"formula": "Y5Ge2Sb2", "space_group": "Cmce", "property": "relaxed structure and formation energy", "method": {"name": "r²SCAN+rVV10", "program": "dft", "known_error": "On compounds with a large volume per atom in our tests, it missed measured formation enthalpies by 0.06 eV per atom and volumes by 1.7% on average. Its competing phases and elements may have used any of our builds. Put on one zero, their energies agreed within 0.13 meV per atom in nine of ten, but about one magnetic run in fifty ended in another state."}, "notes": ["A learned potential took the relaxation's first steps, and DFT finished it. No distortion of lower symmetry was looked for, except any that an order of spins or orbitals brings, so the crystal may be unstable against one.", "The values with spin–orbit coupling rest on a further run, with no atom moved. All the others leave it out.", "The hull is built from a list of measured and predicted phases of these elements, in the same method. Most of those were relaxed by a learned potential and then loosely by DFT, which in a few left the potential's cell as it was.", "In our tests the cohesive energies of 22 transition metals missed by 0.4 eV per atom on average, and a compound carries its elements' errors in proportion.", "The states at the Fermi level are averaged over about 0.1 eV.", "A label such as Y1 counts that element's sites, in the structure's order.", "Our list of phases has no other structure of this formula, so none was compared.", "The relaxed crystal is itself among the listed phases, one from the Materials Project."], "caution": "Some of these results are doubtful; see the notes after them.", "structure": {"cell": {"a": 15.067, "b": 7.909, "c": 7.931}, "sites": [["Y", "4a", 0, 0, 0], ["Y", "16g", 0.1271, 0.1625, 0.3384], ["Ge", "8f", 0, 0.1418, 0.6405], ["Sb", "8d", 0.2043, 0, 0]], "relaxed_in": "r²SCAN+rVV10", "before_relaxation": {"source": "a calculated one from the Materials Project", "space_group": "Cmce", "cell": {"a": 15.119, "b": 7.948, "c": 7.967}, "sites": [["Y", "4a", 0, 0, 0], ["Y", "16g", 0.1267, 0.1616, 0.3391], ["Ge", "8f", 0, 0.1431, 0.6419], ["Sb", "8d", 0.2042, 0, 0]]}}, "values": {"formation_energy_eV_per_atom": -1.167, "energy_above_hull_meV_per_atom": 5, "cohesive_energy_eV_per_atom": 5.1, "band_gap_eV": 0.0, "states_at_fermi_level_per_eV_per_atom": 0.77, "unenhanced_sommerfeld_coefficient_mJ_per_K2_per_mol_of_atoms": 1.81, "density_g_per_cm3": 5.86, "volume_Å3_per_atom": 26.25, "magnetic_order": "none", "list_of_orders": [{"order": "parallel spins", "energy_meV_per_magnetic_atom": -0.4}, {"order": "no moments", "energy_meV_per_magnetic_atom": 0}], "formation_energy_with_spin_orbit_eV_per_atom": -1.168, "band_gap_with_spin_orbit_eV": 0.0, "states_at_fermi_level_with_spin_orbit_per_eV_per_atom": 0.77, "dimensions_of_bonding": 3, "is_polar": false, "nearest_neighbours_Å": {"Y–Ge": 2.92, "Y–Sb": 3.08}, "neighbours": {"Y1": "4 Ge (2 at 3.04 and 2 at 3.06 Å), 2 Sb at 3.08 Å and 8 Y (4 at 3.53 and 4 at 3.54 Å)", "Y2": "3 Ge (1 at 2.92, 1 at 3.07 and 1 at 3.08 Å), 3 Sb (1 at 3.12, 1 at 3.18 and 1 at 3.19 Å) and 3 Y (1 at 3.53, 1 at 3.54 and 1 at 3.63 Å)", "Ge": "8 Y at 2.92 to 3.08 Å", "Sb": "7 Y at 3.08 to 3.19 Å"}, "shortest_distances_of_other_pairs_Å": {"Ge–Ge": 3.16}, "lowest_mixture_of_other_formulas": [{"formula": "YSb", "space_group": "Fm-3m", "share_of_atoms": 0.444, "formation_energy_eV_per_atom": -1.405, "structure_is_from": "the Materials Project"}, {"formula": "Y5Ge3", "space_group": "P6_3/mcm", "share_of_atoms": 0.296, "formation_energy_eV_per_atom": -0.948, "structure_is_from": "the Materials Project"}, {"formula": "Y4Ge3", "space_group": "I-43d", "share_of_atoms": 0.259, "formation_energy_eV_per_atom": -1.031, "structure_is_by_analogy": true}], "energy_above_that_mixture_meV_per_atom": 5}, "notes_on_the_results": {"notes": ["The formation energy is relative to hcp Y (ferromagnetic in r²SCAN+rVV10, unlike the real metal; the moments lower that metal by about 40 meV per Y atom), diamond Ge and rhombohedral Sb.", "This is the lowest state found from eight collinear starts. The list's distances and energies, per Y, are from rougher runs with fewer k-points, on the structure relaxed from parallel spins. With the two compared states relaxed and with the full k-points, the lowest of them loses its moments."]}, "run_times": {"relaxation_and_ground_state": ["The learned potential PET-MAD, first guess at the structure, which DFT may not use (18 atoms): 16 s on 4 vCPUs (AMD EPYC).", "r²SCAN+rVV10 single point, 4 runs (18 atoms): from 29 s (90 k-points, light settings) to 11 min (200 k-points, spin-polarised) on 4 vCPUs, summing to 13 min.", "r²SCAN+rVV10 single point, 8 runs (18 atoms): from 8 s (200 k-points) to 1.7 min (200 k-points, spin-polarised) on 16 vCPUs, summing to 5.7 min.", "r²SCAN+rVV10 single point, 3 runs (18 atoms, 90 k-points, spin-polarised, light settings): 3 s each on one H100 GPU, summing to 10 s.", "r²SCAN+rVV10 relaxation (18 atoms, 90 k-points, 5 steps): 24 s on 16 vCPUs (Intel Xeon).", "r²SCAN+rVV10 single point with band energies (18 atoms, 90 k-points, bands at 122 k-points): 3 s on one H100 GPU.", "r²SCAN+rVV10 single point with density of states (18 atoms, 36 k-points, 288-point k-mesh for the density of states): 49 s on 4 vCPUs (Intel Xeon 6975P-C).", "r²SCAN+rVV10+SOC single point with density of states (18 atoms, 36 k-points, 288-point k-mesh for the density of states): 29 s on 16 vCPUs (AMD EPYC).", "Together these used 2.7 vCPU-hours and 13 s of an H100."]}}